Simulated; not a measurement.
{"formula": "LaPd2Au", "space_group": "P4/mmm", "property": "electric field gradients and quadrupole couplings", "method": {"name": "r²SCAN", "program": "our DFT code", "known_error": "These runs use's own PAW data, which differ from the ground state's."}, "notes": ["The gradients are for atoms at rest. Vzz is the tensor's principal value of largest size. A coupling is the size of eQVzz/h, for the isotope's tabulated quadrupole moment Q (Stone, IAEA, INDC(NDS)-0833, 2021).", "Spin–orbit coupling is left out, which can move the gradients at and beside Au. In our tests it moved some heavy elements' by next to nothing, and Bi's in Bi₂Se₃ by over half."], "caution": "Some of these results are doubtful; see the notes after them.", "structure": {"cell": {"a": 4.349, "c": 4.133}, "sites": [["La", "1a", 0, 0, 0], ["Pd", "2e", 0, 0.5, 0.5], ["Au", "1c", 0.5, 0.5, 0]], "relaxed_in": "r²SCAN", "starting_structure": "a calculated one from the Alexandria database"}, "values": {"sites": {"La": {"Vzz_1e21_V_per_m2": 5.18, "asymmetry": 0.0, "isotope": "139La", "quadrupole_coupling_size_MHz": 25.8, "highest_NQR_line_MHz": 5.53}, "Pd": {"Vzz_1e21_V_per_m2": -10.1, "asymmetry": 0.33, "isotope": "105Pd", "quadrupole_coupling_size_MHz": 161, "highest_NQR_line_MHz": 47.4}, "Au": {"Vzz_1e21_V_per_m2": -19.3, "asymmetry": 0.0, "Vzz_axis": "along c", "isotope": "197Au", "quadrupole_coupling_size_MHz": 255, "highest_NQR_line_MHz": 127}}}, "ground_state": {"method": "r²SCAN", "program": "our DFT code", "energy_above_hull_meV_per_atom": 76, "magnetic_order": "none"}, "notes_on_the_results": {"notes": ["By Löwdin's projections in our DFT code, Au's d orbitals hold 9.60 electrons, and dxy + dx²−y² − (dxz + dyz)/2 − dz² is −0.04, with z along the axis of Vzz. These counts move charge from anions to cations, so they compare only between sites with like neighbours, and to about 0.03 electron. A positive imbalance makes Vzz more positive, but uneven p orbitals, which aren't counted, often outweigh it.", "The gradient at Pd is what is left of large parts that cancel. In our repeats of gradients over 0.3 × 10²¹ V/m² that passed our other checks, our DFT code's and VASP's sizes differed by over a quarter at 3 of 36 sites of Pd.", "The gradient at Au is less sure than the known error says. Those of linear gold(I) were 11 to 38% too small, and those of square-planar gold(III) up to 1.9 mm/s off, most of all where the measured one is near zero.", "At La and Pd, a coarser mesh of k-points may change the gradient by up to a quarter, or by 0.04 × 10²¹ V/m² where it is small.", "The remaining notes are on the crystal's structure and ground state.", "Another structure of this formula, one from Alexandria in space group Pmma, lies 54 meV per atom below the crystal."]}, "run_times": {"this_property": ["Our DFT code, r²SCAN single point with electric field gradients (4 atoms, 12,312 k-points): 2.9 min on 4 vCPUs (Intel Xeon).", "Our DFT code, r²SCAN single point with electric field gradients on a coarser k-mesh as a check (4 atoms, 5,096 k-points): 50 s on 4 vCPUs (Intel Xeon).", "Our DFT code, r²SCAN single point (4 atoms, 2,662 k-points): 12 s on 4 vCPUs (AMD EPYC).", "Together these used 16 vCPU-minutes."]}}